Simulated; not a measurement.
{"material": "amorphous SiO₂/largely crystalline HfO₂ with an oxide layer of 50% Eu and 50% Lu, at 10.9×10¹⁴ cations/cm²", "family": "thinner and thicker dipole layers between amorphous silica and largely crystalline hafnia", "design": {"dopant": "Eu", "codopant": "Lu", "share": 50, "cations": 12}, "added_cations_1e14_per_cm2": {"Eu": 5.44, "Lu": 5.44}, "method": "Learned potentials made this structure. NEP89 quenched the two films, and PET-MAD relaxed them, and then, with every mass set to 25 u, melted the middle of the stack at 5000 K, held it at 3200 K for 4.5 ps, cooled it to 1400 K in 9 ps and then to 100 K, and relaxed it. r²SCAN in VASP at 420 eV (PAW, Γ point, dipole correction) then relaxed it for up to 12 steps, towards 0.12 eV/Å. Atoms tagged 0 stayed where the potentials put them, and those tagged 2 moved as one body. A threshold shift is the vacuum step of a blank, which is the same stack with a layer of HfO₂, less this stack's. The learned potential is poor for open 4f shells, so it melted Y in place of Eu, and only the DFT relaxation tells the two apart. There Eu is trivalent, with its 4f electrons held in the core, so their levels are left out of the gap. Our DFT code has no PAW file of Eu, Gd or Yb with 4f in the core, so VASP calculated these cells. The undoped ones are our DFT code's. The blank's layer has as many cations as this one. What HSE06 adds to the blank is taken from a blank with eight. No cell was tested for whether bonds still join the silica to the hafnia.", "check_against_measurements": "At this dose the method failed its check. With La, Al and Y, mean shifts from the blank were 0.37 V off, where predicting no shift gives 0.29, though the three came out in the measured order. From the stack with no layer, which wasn't the check's zero, they were 0.20 V off. The measured values were interpolated or scaled from other doses, and the other elements and quantities are unchecked at this one. No measured shift was compared for Eu. No measured shift was compared for Lu.", "limits": "There is no silicon channel, gate metal or fixed charge, and the layer was put at the interface by hand. The potentials have no explicit long-range electrostatics. PET-MAD's energies favour large dipoles more than r²SCAN's do, so it probably exaggerates differences between layers. The slab's free faces can set its gap. The melt's height is fixed by an assumed volume for each oxide, which the added thickness mostly repeats.", "note": "This is one small glass. Its step scatters from glass to glass by 0.6 to 1.2 V, depending on the layer, so only the mean of many is a prediction. A state's shares are of its weight inside VASP's PAW spheres, and another division would give other shares.", "zero_of_the_shifts": "The blank only adds HfO₂ to HfO₂, which should shift nothing, yet its vacuum step lies 0.41 ± 0.05 V from that of the stack with no layer, for an unknown cause. So the zero of these shifts is unsure by about that much, and those from the blank were mostly more negative than the measured ones.", "threshold_shift_of_all_cells_V": {"mean": -0.545, "standard_error": 0.083, "cells": 128, "mean_from_the_stack_with_no_layer": -0.135}, "r2SCAN": {"vacuum_step_hafnia_less_silica_eV": -0.834, "slab_gap_eV": 4.084, "highest_filled_state_shares": {"O": 0.93, "Si": 0.0, "Hf": 0.07, "Eu": 0.0, "Lu": 0.0}, "lowest_empty_state_shares": {"O": 0.18, "Si": 0.03, "Hf": 0.05, "Eu": 0.68, "Lu": 0.06}, "threshold_shift_V": -0.603, "largest_force_left_eV_per_angstrom": 0.204, "dopants": {"Eu": {"effective_coordination_number": 4.99, "oxygen_bond_angstrom": 2.318, "share_of_its_oxygens_on_Si": 0.54, "share_of_its_oxygens_on_Hf": 0.42}, "Lu": {"effective_coordination_number": 5.64, "oxygen_bond_angstrom": 2.209, "share_of_its_oxygens_on_Si": 0.18, "share_of_its_oxygens_on_Hf": 0.75}}, "Si_O_Si_bridges": 42, "oxygens_on_one_Si": 12, "O_O_bonds": 0}, "structure_from_the_learned_potentials": {"cell_angstrom": [10.5, 10.5, 30.0], "elements": "O O O O Si O Si O O O O O Si O O Si Si Si O Si Si O O O Si O Si O O Si O O O Si O O O O O Si Si O O Si O O O O O Si Si O O O O O O Si Si O Si O O O Si Si O O Si O O Si O Hf Hf O O O O O O O O O O O O Hf O O Hf Hf O O O Hf Hf O O Hf O Hf Hf O Hf Hf Hf Hf O O Hf O Hf O O O O O O O O O O Hf O O O O Hf Hf Hf Hf O O O O Hf O Hf O O Hf O O O O Eu O Lu O O O O O Eu Lu O O O Eu O O O Lu O Lu Eu O O Lu Lu Eu O Eu", "tags": "010011110010000101000110111100010010000011101100100010111111000110101101212112222211122112221222111211121121112222121111211121222112122222212111111111111111111111111111111111", "positions_angstrom": [[7.958, 3.794, 7.554], [6.14, 8.462, 9.891], [5.118, 6.359, 5.254], [9.864, 5.05, 6.003], [2.937, 9.608, 9.522], [0.944, 2.862, 9.787], [3.898, 4.829, 10.434], [8.793, 2.554, 13.897], [9.252, 0.925, 7.706], [0.346, 1.408, 5.573], [5.05, 5.979, 10.14], [6.62, 9.999, 7.568], [1.799, 3.466, 8.517], [5.679, 4.941, 7.343], [5.818, 0.955, 5.395], [2.016, 5.632, 12.723], [1.825, 1.175, 6.25], [6.289, 7.009, 10.58], [1.164, 7.209, 6.461], [4.845, 2.131, 5.946], [5.746, 4.946, 5.71], [6.478, 3.681, 9.628], [4.702, 3.841, 11.522], [1.703, 10.051, 6.256], [0.972, 1.329, 10.362], [0.236, 9.331, 12.517], [0.04, 7.757, 12.114], [7.045, 4.59, 12.27], [5.318, 7.782, 7.584], [0.31, 5.913, 7.035], [3.46, 8.271, 5.909], [0.687, 4.838, 13.208], [8.858, 8.914, 8.735], [5.643, 9.071, 8.517], [3.054, 8.712, 10.826], [2.117, 8.838, 8.334], [7.311, 4.863, 5.245], [4.976, 3.59, 5.194], [1.847, 2.175, 7.538], [2.095, 8.552, 6.736], [9.136, 7.398, 9.316], [6.457, 8.12, 17.189], [4.122, 0.977, 16.313], [9.296, 1.217, 6.076], [1.489, 7.206, 12.71], [3.26, 4.002, 9.171], [4.357, 10.012, 8.835], [9.771, 6.56, 8.06], [7.813, 6.641, 9.983], [6.4, 3.652, 8.027], [5.002, 7.804, 5.984], [8.697, 2.614, 5.5], [10.222, 7.487, 10.559], [8.28, 0.032, 5.527], [7.746, 0.306, 10.182], [6.788, 2.162, 11.695], [2.618, 5.386, 11.248], [8.943, 0.021, 9.069], [7.684, 1.429, 14.29], [0.891, 1.381, 11.996], [6.719, 10.214, 5.931], [3.318, 1.574, 5.672], [5.481, 2.404, 7.456], [10.253, 0.38, 9.931], [6.904, 0.563, 11.574], [8.514, 4.124, 6.058], [2.309, 0.572, 9.895], [6.064, 8.851, 5.306], [6.322, 3.599, 11.226], [9.396, 7.187, 13.137], [1.253, 4.799, 7.767], [1.04, 0.173, 13.049], [6.277, 2.383, 22.982], [3.671, 9.204, 20.648], [7.742, 2.381, 24.375], [4.644, 0.632, 20.971], [4.614, 4.117, 16.17], [1.024, 5.884, 22.986], [1.024, 9.388, 22.982], [1.027, 2.387, 22.992], [9.0, 9.397, 22.785], [3.788, 7.637, 24.741], [2.154, 9.373, 19.267], [6.516, 0.682, 17.504], [1.942, 4.104, 17.393], [6.594, 4.129, 24.804], [3.751, 9.398, 22.786], [6.355, 3.964, 19.596], [4.809, 9.381, 18.897], [3.786, 4.135, 24.752], [5.164, 7.632, 23.276], [7.747, 5.88, 24.374], [2.613, 7.766, 21.4], [1.349, 7.636, 24.794], [9.002, 2.384, 22.793], [5.158, 0.634, 23.274], [2.251, 0.829, 15.645], [2.699, 4.333, 20.148], [0.931, 1.124, 17.09], [10.408, 0.637, 23.277], [1.997, 1.92, 19.729], [1.627, 7.994, 17.76], [6.198, 7.689, 19.174], [6.6, 7.632, 24.8], [0.967, 3.686, 19.032], [9.206, 5.82, 20.41], [7.747, 9.385, 24.371], [9.066, 2.394, 20.711], [7.937, 4.275, 20.745], [10.155, 0.768, 21.084], [2.496, 5.884, 24.371], [6.274, 9.383, 22.986], [2.495, 2.385, 24.38], [9.034, 4.136, 24.748], [3.589, 7.326, 17.299], [1.343, 0.634, 24.804], [5.214, 8.667, 14.579], [10.312, 9.111, 17.74], [7.449, 9.433, 19.392], [5.1, 3.894, 21.164], [9.034, 0.633, 24.75], [5.236, 7.913, 20.99], [0.042, 4.153, 21.058], [1.912, 6.104, 21.018], [6.591, 0.634, 24.8], [7.058, 3.745, 17.619], [3.785, 0.637, 24.748], [1.346, 4.138, 24.806], [10.412, 7.636, 23.273], [3.667, 2.532, 20.628], [6.159, 0.407, 19.413], [10.41, 4.133, 23.28], [4.883, 2.549, 18.871], [9.001, 5.886, 22.789], [9.039, 7.638, 24.742], [3.754, 5.881, 22.788], [2.496, 9.388, 24.37], [3.752, 2.389, 22.794], [5.159, 4.13, 23.28], [7.946, 6.668, 19.122], [6.275, 5.88, 22.989], [5.566, 2.393, 16.75], [9.913, 5.066, 18.663], [7.232, 1.927, 20.135], [0.912, 6.81, 16.173], [1.542, 2.624, 15.004], [7.141, 7.777, 14.143], [7.17, 5.641, 14.834], [3.629, 5.356, 17.972], [2.581, 10.42, 13.519], [6.323, 2.316, 14.765], [0.336, 0.318, 14.522], [8.313, 0.718, 15.627], [9.932, 2.334, 18.886], [8.361, 5.486, 17.04], [0.592, 0.334, 19.104], [5.457, 5.712, 19.02], [1.863, 6.401, 19.023], [6.106, 7.334, 12.165], [4.209, 9.061, 12.587], [5.477, 10.403, 11.662], [2.234, 9.303, 16.175], [3.149, 5.377, 13.876], [1.453, 4.742, 15.407], [8.668, 8.195, 15.641], [4.558, 9.094, 16.565], [0.163, 8.476, 15.047], [7.592, 0.268, 13.094], [0.066, 7.109, 21.069], [8.172, 9.546, 17.217], [10.047, 2.152, 15.747], [5.34, 4.535, 14.139], [9.754, 4.378, 15.69], [8.956, 4.73, 13.554]]}, "structure_after_r2SCAN": {"cell_angstrom": [10.5, 10.5, 30.0], "elements": "O O O O Si O Si O O O O O Si O O Si Si Si O Si Si O O O Si O Si O O Si O O O Si O O O O O Si Si O O Si O O O O O Si Si O O O O O O Si Si O Si O O O Si Si O O Si O O Si O Hf Hf O O O O O O O O O O O O Hf O O Hf Hf O O O Hf Hf O O Hf O Hf Hf O Hf Hf Hf Hf O O Hf O Hf O O O O O O O O O O Hf O O O O Hf Hf Hf Hf O O O O Hf O Hf O O Hf O O O O Eu O Lu O O O O O Eu Lu O O O Eu O O O Lu O Lu Eu O O Lu Lu Eu O Eu", "tags": "010011110010000101000110111100010010000011101100100010111111000110101101212112222211122112221222111211121121112222121111211121222112122222212111111111111111111111111111111111", "positions_angstrom": [[7.958, 3.794, 7.554], [6.167, 8.423, 9.868], [5.118, 6.359, 5.254], [9.864, 5.05, 6.003], [2.925, 9.631, 9.503], [0.91, 2.894, 9.76], [3.947, 4.833, 10.35], [8.984, 2.434, 13.797], [9.252, 0.925, 7.706], [0.346, 1.408, 5.573], [5.12, 5.934, 10.005], [6.62, 9.999, 7.568], [1.799, 3.466, 8.517], [5.679, 4.941, 7.343], [5.818, 0.955, 5.395], [2.116, 5.733, 12.603], [1.825, 1.175, 6.25], [6.326, 6.954, 10.528], [1.164, 7.209, 6.461], [4.845, 2.131, 5.946], [5.746, 4.946, 5.71], [6.502, 3.6, 9.607], [4.72, 3.865, 11.475], [1.703, 10.051, 6.256], [0.971, 1.358, 10.324], [0.362, 9.435, 12.346], [0.154, 7.862, 12.008], [7.135, 4.496, 12.156], [5.318, 7.782, 7.584], [0.31, 5.913, 7.035], [3.46, 8.271, 5.909], [0.819, 4.896, 13.051], [8.858, 8.914, 8.735], [5.643, 9.071, 8.517], [3.0, 8.709, 10.776], [2.117, 8.838, 8.334], [7.311, 4.863, 5.245], [4.976, 3.59, 5.194], [1.847, 2.175, 7.538], [2.095, 8.552, 6.736], [9.166, 7.407, 9.302], [6.633, 8.065, 16.976], [4.293, 0.959, 16.145], [9.296, 1.217, 6.076], [1.591, 7.302, 12.636], [3.278, 3.966, 9.134], [4.357, 10.012, 8.835], [9.771, 6.56, 8.06], [7.869, 6.628, 9.976], [6.4, 3.652, 8.027], [5.002, 7.804, 5.984], [8.697, 2.614, 5.5], [10.308, 7.512, 10.479], [8.28, 0.032, 5.527], [7.724, 0.322, 10.116], [6.673, 2.069, 11.695], [2.697, 5.491, 11.123], [8.947, 0.022, 9.058], [7.877, 1.307, 14.188], [0.951, 1.48, 11.945], [6.719, 10.214, 5.931], [3.318, 1.574, 5.672], [5.481, 2.404, 7.456], [10.244, 0.406, 9.928], [6.908, 0.491, 11.531], [8.514, 4.124, 6.058], [2.298, 0.603, 9.83], [6.064, 8.851, 5.306], [6.324, 3.516, 11.189], [9.51, 7.318, 13.031], [1.253, 4.799, 7.767], [1.139, 0.245, 12.956], [6.46, 2.307, 22.685], [3.858, 9.139, 20.407], [7.924, 2.304, 24.077], [4.841, 0.565, 20.729], [4.767, 4.068, 16.006], [1.206, 5.807, 22.688], [1.207, 9.311, 22.684], [1.209, 2.31, 22.694], [9.182, 9.32, 22.487], [3.971, 7.561, 24.444], [2.348, 9.349, 19.043], [6.664, 0.581, 17.265], [2.138, 4.107, 17.185], [6.777, 4.052, 24.507], [3.934, 9.321, 22.488], [6.559, 3.871, 19.334], [5.003, 9.324, 18.688], [3.969, 4.059, 24.454], [5.347, 7.555, 22.978], [7.929, 5.804, 24.076], [2.801, 7.702, 21.136], [1.532, 7.56, 24.497], [9.185, 2.308, 22.495], [5.341, 0.557, 22.977], [2.452, 0.83, 15.47], [2.9, 4.268, 19.893], [1.167, 1.125, 16.924], [10.591, 0.56, 22.979], [2.183, 1.872, 19.492], [1.884, 7.955, 17.568], [6.359, 7.611, 18.937], [6.782, 7.555, 24.503], [1.157, 3.634, 18.797], [9.402, 5.765, 20.172], [7.929, 9.308, 24.074], [9.257, 2.334, 20.434], [8.143, 4.203, 20.441], [10.352, 0.713, 20.795], [2.679, 5.807, 24.074], [6.456, 9.306, 22.688], [2.678, 2.308, 24.082], [9.217, 4.059, 24.451], [3.833, 7.319, 17.131], [1.525, 0.557, 24.506], [5.378, 8.727, 14.495], [10.544, 9.101, 17.469], [7.615, 9.376, 19.158], [5.291, 3.825, 20.891], [9.216, 0.556, 24.452], [5.407, 7.825, 20.736], [0.232, 4.07, 20.792], [2.127, 6.035, 20.77], [6.774, 0.557, 24.503], [7.224, 3.656, 17.39], [3.967, 0.56, 24.45], [1.528, 4.061, 24.508], [10.594, 7.56, 22.975], [3.861, 2.471, 20.362], [6.329, 0.357, 19.179], [10.593, 4.056, 22.983], [5.089, 2.437, 18.651], [9.184, 5.81, 22.491], [9.221, 7.561, 24.444], [3.936, 5.805, 22.491], [2.678, 9.312, 24.072], [3.934, 2.312, 22.496], [5.341, 4.053, 22.982], [8.143, 6.68, 18.945], [6.458, 5.803, 22.692], [5.761, 2.348, 16.558], [10.148, 5.057, 18.45], [7.444, 1.851, 19.862], [1.155, 6.751, 16.027], [1.689, 2.612, 14.842], [7.314, 7.818, 14.054], [7.336, 5.633, 14.666], [3.826, 5.335, 17.752], [2.691, 10.5, 13.389], [6.536, 2.178, 14.656], [0.48, 0.332, 14.441], [8.54, 0.531, 15.478], [10.114, 2.301, 18.605], [8.568, 5.612, 16.806], [0.815, 0.304, 18.868], [5.675, 5.634, 18.746], [2.114, 6.37, 18.796], [6.105, 7.174, 12.124], [4.198, 8.921, 12.578], [5.528, 10.253, 11.64], [2.476, 9.292, 15.99], [3.253, 5.497, 13.749], [1.593, 4.704, 15.238], [8.862, 7.913, 15.678], [4.756, 9.145, 16.44], [0.334, 8.463, 14.963], [7.721, 0.175, 12.972], [0.274, 7.037, 20.81], [8.353, 9.446, 17.096], [10.232, 2.107, 15.661], [5.437, 4.634, 13.975], [9.953, 4.321, 15.512], [9.087, 4.64, 13.389]]}, "run_times": ["melt and quench of 2 cells with the learned potential PET-MAD, 64 runs (174 atoms): 2,977 to 5,186 s each on 4 vCPUs (AMD EPYC, Intel Xeon).", "r²SCAN relaxation in VASP, 128 runs (174 atoms): 2,202 to 7,858 s each on 16 vCPUs (AMD EPYC, Intel Xeon).", "HSE06 single point in VASP, 4 runs (174 atoms): 1,638 to 2,605 s each on 16 vCPUs (AMD EPYC, Intel Xeon)."]}